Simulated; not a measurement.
{"title": "A matched pair for the selective deposition of Mo: Mo(CO)₆, with CF₃COOH as the inhibitor, on W(110) and on Si₃N₄", "precursor": "Mo(CO)₆ [hexacarbonylmolybdenum]", "inhibitor": "CF₃COOH [trifluoroacetic acid]", "co-reactant": "H₂ [hydrogen]", "series": ["Selective deposition: each precursor, after CF₃COOH [trifluoroacetic acid], on two surfaces. The first is bare W(110), and the second is amorphous Si₃N₄ with 4.3 NH₂ and 4.3 NH per nm²", "Selective deposition: Mo(CO)₆ [hexacarbonylmolybdenum], after each inhibitor, on two surfaces. The first is bare W(110), and the second is amorphous Si₃N₄ with 4.3 NH₂ and 4.3 NH per nm²"], "method": "Plane-wave PAW DFT, on periodic slabs. Learned potentials quenched any glass and proposed the poses and paths, and r²SCAN+rVV10 refined the lowest, so it gives the structures, bond lengths and charges. The other functionals' energies are single points on those structures, with hybrids only where the slab has a gap. A lower pose or path may exist, and only a few sorts of first reaction were searched. On a layer those were up to three sorts at what is left of the surface, and one attack on the inhibitor.", "known_errors": "Such calculations failed our test of whether they predict a measured selectivity. A kinetic rule, which we fixed beforehand, turned their energies into a call of growth on one surface, on the other, or with no selectivity. It was right for 22 of 50 published cases (44%), where always saying “no selectivity” is right for 25. Of the 25 selective cases it got 6 and had 3 backwards, and it called 9 of the other 25 selective. Where all the functionals agreed it was right for 19 of 38. On 24 further cases it got 11, as does that same guess. This tests the slabs, the energies and that rule together, and says nothing of any one energy's accuracy. The simpler comparisons of rates that are given here weren't tested themselves, and neither they nor the methods' agreement should be read as a forecast of whether or where a film grows. Each surface is one small, ideal patch, which is taken to stay as it is. A rate is that of the most reactive site that was found, however scarce, so a face with few such sites can seem as reactive as one with many. Steps, grain boundaries, dirt, later reactions, the precursor's decomposition in the gas and the growth of nuclei are left out, so a ratio of first steps' rates isn't a film's selectivity. This method's transition states missed our check against measurements: r²SCAN+rVV10 put 18 of 19, mostly of small molecules on silicon and metals, lower against the gas than experiments do, and was off by 0.38 eV on average (76% of their mean size, or 3.7 decades in a rate at 250 °C), and rev-vdW-DF2 by 0.30 eV (59%). A second check judged r²SCAN+rVV10's mean errors by pass marks that we fixed beforehand. Its measurements are mostly of small molecules, and its desorptions mostly of weakly bound ones, near 200 K. The 55 free-energy barriers to desorption from metals were 22% off, mostly too high, which passes, but is no better than guessing one value for all (rev-vdW-DF2 was 30% off, mostly too low, and misses). Without Au and Ag r²SCAN+rVV10's error is 32%, which would miss. The 31 on bare oxides and graphite were 18% off, which passes (rev-vdW-DF2 was 29% off, and misses). The 20 prefactors of desorption were 1.5 decades off, mostly too high, which only just passes, but is no better than guessing one value for all. The 16 free-energy barriers to a first reaction on metals were 26% off, mostly too low, which misses (rev-vdW-DF2 was 26% off, mostly too low, and misses). The 14 free-energy barriers to a layer's decomposition on metals were 51% off, mostly too high, which misses, and is no better than guessing one value for all (rev-vdW-DF2 was 50% off, and misses). The worst was four times too high, in a perfect layer that left its fragments no free site, and 3 more layers gave no value. The 10 chances that a precursor reacts at a collision were 4.2 decades off, too high in 8, which misses, and is no better than guessing one value for all (rev-vdW-DF2 was 4.0 decades off, too high in 8, and misses). About half of those references are our estimates from the dose that saturates a face, whereas the calculation is for its best site. The 12 chances that H₂ or CH₄ reacts at a collision with a metal were 1.6 decades off, too high in 12, which passes (rev-vdW-DF2 was 1.0 decades off, too high in 10, and passes). The 43 full layers' densities were 27% off, which misses. On metals the outcome was right for 42 of 43 molecules that react on heating, and 18 of 27 that leave whole, which misses. Another 5 of its slowest cases hadn't ended. No rate was checked for a precursor of Mo, Ru or Hf, on a native oxide, or for any precursor on a layer. The Si₃N₄ slab isn't in its lowest form. The values here count from the slab as it was prepared, unless they say otherwise.", "definitions": "Energies are electronic ones, in eV, with no zero-point term. A binding energy, a top and a reaction energy count from the surface and the molecule apart, and are negative where they lie lower. A reaction's top is its highest saddle, or what stands in for one, and its products may lie higher still. Its barrier is that top above the whole molecule's bound state, as it's given. No barrier was searched between that state and the gas or a path's start, so the desorption barrier is taken as the binding's size. A reaction's values are those of the site where its path was followed, and its product may lie lower at another. A table of the fastest reaction's rates takes each method's own fastest at each temperature. But on a layer each reaction's way in from the gas was followed too, and gives the top where it's the harder step. A layer's loss counts from the intact layer, with any co-reactant apart. It's that of one of the better-held molecules, so a weaker one may go sooner, and the last ones later. A method that has no value for it is given r²SCAN+rVV10's in the fates. Those and the uptakes are a freshly dosed layer's, before any co-reactant. A star marks what is bound to the surface, and ·H a molecule or ligand that has taken up a hydrogen.", "rates": {"about": "Rates are by transition-state theory, from each named method's energies on r²SCAN+rVV10's structures, with a value for each temperature. The spread is the range of the methods' logarithms. rev-vdW-DF2 and optB88-vdW are close kin, so their agreement shows little. Gases are ideal, with their translation, rigid rotation, symmetry number and spin. Calculated vibrations are r²SCAN+rVV10's harmonic ones, of the whole molecule and of the surface's light atoms that it engages. A small imaginary one counts as real, and any under 50 cm⁻¹ is raised to that. Estimated vibrations come from a rule of ours, which turns a gas's rigid motions into soft vibrations and is fitted to calculated ones, so their prefactors are only typical ones. On 919 calculated states, most of them outside that fit, it misses the free energy's thermal part by 12% on average (about 13-fold in a rate at 280 °C), and by far more with bulky ligands, so it's shifted to match a like calculated state where there is one. For a bulky precursor that is bonded or reacting on an insulator's layer, that shift instead comes from fits of ours to how tightly its structure is held, made on about 4,000 calculated states. With each face left out in turn, they miss those states' thermal part by 5% on average (about threefold in a rate at 250 °C). They're less sure in the most crowded states, and at a top that is no saddle. On a conductor's layer the same fits are used, and are less sure, since they were made on insulators. They're corrected there by half of their mean miss on the clean face, for that precursor or else for others. Every site is taken to cover 0.2 nm², to match the calculated one, to ignore its neighbours and to trap each molecule that strikes it while it's empty. Desorption follows from that by detailed balance. “At once” marks a constant over kT/h, about 10¹³ s⁻¹, where this theory fails and no spread is given. A reaction's rate is how fast an unreacted site is converted for good, if that were its only reaction. A product can fall back until its by-product leaves, or until a further step uses it up, which is assumed to take a second. Only the time that a site spends unreacted is counted, so a rate can exceed that step's. A reaction with no barrier, whose product lies below the bound molecule, is taken straight from the gas, with no wait as that molecule, so its rate is an upper limit. A layer's group that leaves as a molecule counts as lost only once it's in the gas. An H atom that splits off an arriving molecule on a metal is assumed not to return. The rate includes the wait for a molecule, so it can't exceed the collisions, and methods that all reach that limit may still differ on the barrier. Tunnelling, other conformers and a weakly bound molecule's free gliding are left out, so the spread isn't the whole error. These are single steps on an ideal face, and not rates of growth.", "celsius": [150, 250, 350], "pressures_Pa": {"precursor": 10, "inhibitor": 100, "co-reactant": 100}}, "surfaces": {"W(110)": {"is": "bare W(110)", "work_function_eV": {"r²SCAN+rVV10": 4.99}}, "Si₃N₄": {"is": "amorphous Si₃N₄ with 4.3 NH₂ and 4.3 NH per nm²", "note": "This is one patch of 1.2 nm² of one glass, whose sites differ from each other and from other patches'. Its top has tetrahedra that share an edge, which may be unusually reactive.", "slab's_band_edges_from_the_vacuum_eV": {"r²SCAN+rVV10": {"highest_filled": -4.53, "lowest_empty": -0.76}, "HSE06-D3(BJ)": {"highest_filled": -5.15, "lowest_empty": -0.75}}}}, "precursor_on_the_clean_surfaces": {"W(110)": {"cell": "1.13 nm², 64 atoms before the gas, 3×3 k-points and 540 eV", "doubts": ["Some of these results are doubtful; see the notes after them."], "whole_molecule": {"held_by": "8 bonds between its C and the face's W, 4 bonds between its Mo and the face's W and 4 bonds between its O and the face's W", "shortest_distances_Å": {"its C to the face's W": 2.01, "its Mo to the face's W": 2.74, "its O to the face's W": 2.05}, "its_most_stretched_bond": "Mo–C, by 27%", "bader_charge_of_the_bound_molecule_e": -3.26, "binding_energy_eV": {"r²SCAN+rVV10": -5.52, "rev-vdW-DF2": -4.76, "optB88-vdW": -4.43, "spread": "1.09 eV (20%)"}, "vibrations": "calculated", "desorption": {"log10_prefactor_per_second_at_250_C": 19.9, "log10_rate_constant_per_second": {"r²SCAN+rVV10": [-46.4, -33.7, -25.1], "rev-vdW-DF2": [-37.3, -26.3, -18.9], "optB88-vdW": [-33.3, -23.1, -16.2], "spread": [13.1, 10.6, 8.9]}}}, "fastest_reaction_by_r²SCAN+rVV10_at_250_C": {"equation": "Mo(CO)₆ → Mo(CO)₅* + CO*", "doubts": ["Some of these results are doubtful; see the notes after them."], "sort": "scission of its Mo–CO bond", "lengths_at_its_top_Å": {"Mo–C, parting": 2.58}, "bader_charge_of_the_gas's_atoms_at_its_end_e": -3.26, "barrier_eV": "Its top lies below the bound state that is given.", "top_eV": {"r²SCAN+rVV10": -5.6, "rev-vdW-DF2": -4.84, "optB88-vdW": -4.5, "spread": "1.10 eV (20%)"}, "reaction_energy_eV": {"r²SCAN+rVV10": -6.22, "rev-vdW-DF2": -5.41, "optB88-vdW": -5.06, "spread": "1.16 eV (19%)"}, "vibrations": "calculated and estimated", "notes_on_the_results": {"doubts": ["A constrained structure stands in for its transition state, so its rate is rough.", "Its reaction energy is that of a lower form of the product, to which no way was calculated."]}}, "log10_rate_of_the_fastest_reaction_per_site_per_second": {"r²SCAN+rVV10": [4.2, 4.2, 4.1], "rev-vdW-DF2": [4.2, 4.1, 4.1], "optB88-vdW": [4.2, 4.1, 4.1], "spread": [0.0, 0.1, 0.0]}, "notes_on_the_results": {"doubts": ["The bound molecule has a bond far longer than in the gas (Mo–C, by 27%), so it's only loosely called whole."]}}, "Si₃N₄": {"cell": "1.16 nm², 105 atoms before the gas, 1×1 k-points and 540 eV", "whole_molecule": {"held_by": "1 hydrogen bond between its O and the face's H", "shortest_distances_Å": {"its O to the face's H": 2.25}, "bader_charge_of_the_bound_molecule_e": -0.04, "binding_energy_eV": {"r²SCAN+rVV10": -0.55, "rev-vdW-DF2": -0.41, "optB88-vdW": -0.62, "HSE06-D3(BJ)": -0.67, "ωB97M-V": -0.6, "spread": "0.26 eV (47%)"}, "vibrations": "calculated", "desorption": {"log10_prefactor_per_second_at_250_C": 16.8, "log10_rate_constant_per_second": {"r²SCAN+rVV10": [11.6, 12.6, "at once"], "rev-vdW-DF2": ["at once", "at once", "at once"], "optB88-vdW": [10.7, 11.9, 12.7], "HSE06-D3(BJ)": [10.1, 11.4, 12.3], "ωB97M-V": [10.9, 12.1, 12.8]}}}, "fastest_reaction_by_r²SCAN+rVV10_at_250_C": {"equation": "Mo(CO)₆ → Mo(CO)₅* + CO", "sort": "loss of its CO to the gas", "lengths_at_its_top_Å": {"Mo–C, parting": 2.66, "Mo–N, forming": 2.89}, "barrier_eV": {"r²SCAN+rVV10": 1.09, "rev-vdW-DF2": 1.07, "optB88-vdW": 1.05, "HSE06-D3(BJ)": 1.16, "ωB97M-V": 1.17, "spread": "0.12 eV (11%)"}, "top_eV": {"r²SCAN+rVV10": 0.54, "rev-vdW-DF2": 0.66, "optB88-vdW": 0.43, "HSE06-D3(BJ)": 0.49, "ωB97M-V": 0.57, "spread": "0.23 eV (43%)"}, "reaction_energy_with_the_by_product_in_the_gas_eV": {"r²SCAN+rVV10": -0.04, "rev-vdW-DF2": 0.04, "optB88-vdW": -0.15, "HSE06-D3(BJ)": -0.2, "ωB97M-V": -0.19, "spread": "0.24 eV"}, "desorption_barrier_of_the_by_product_eV": {"r²SCAN+rVV10": 0.32, "rev-vdW-DF2": 0.29, "optB88-vdW": 0.37, "HSE06-D3(BJ)": 0.35, "ωB97M-V": 0.32, "spread": "0.08 eV (25%)"}, "vibrations": "calculated", "log10_prefactor_per_second_at_250_C": 12.6}, "log10_rate_of_the_fastest_reaction_per_site_per_second": {"r²SCAN+rVV10": [-7.6, -6.2, -5.2], "rev-vdW-DF2": [-9.0, -7.4, -6.2], "optB88-vdW": [-6.2, -5.1, -4.3], "HSE06-D3(BJ)": [-6.9, -5.7, -4.8], "ωB97M-V": [-7.9, -6.4, -5.4], "spread": [2.8, 2.3, 1.9]}, "other_reactions": [{"equation": "Mo(CO)₆ → MoC₆O₆(NH₂)*, with what it took from the face in brackets", "doubts": ["Some of these results are doubtful; see the notes after them."], "r²SCAN+rVV10": {"reaction_energy_eV": -0.6}, "notes_on_the_results": {"doubts": ["Its reaction energy is that of a lower form of the product, to which no way was calculated."]}}]}}, "inhibitor_on_the_clean_surfaces": {"W(110)": {"cell": "1.13 nm², 64 atoms before the gas, 3×3 k-points and 570 eV", "whole_molecule": {"held_by": "1 bond between its C and the face's W and 3 bonds between its O and the face's W", "shortest_distances_Å": {"its C to the face's W": 2.2, "its O to the face's W": 2.13}, "its_most_stretched_bond": "C–O, by 20%", "bader_charge_of_the_bound_molecule_e": -1.18, "binding_energy_eV": {"r²SCAN+rVV10": -2.51, "rev-vdW-DF2": -2.15, "optB88-vdW": -2.2, "spread": "0.36 eV (14%)"}, "vibrations": "calculated", "desorption": {"log10_prefactor_per_second_at_250_C": 18.7, "log10_rate_constant_per_second": {"r²SCAN+rVV10": [-10.6, -5.0, -1.2], "rev-vdW-DF2": [-6.4, -1.6, 1.7], "optB88-vdW": [-6.9, -2.0, 1.3], "spread": [4.2, 3.4, 2.9]}}}, "fastest_reaction_by_r²SCAN+rVV10_at_250_C": {"equation": "CF₃COOH → C₂OF₃* + O* + H*, in which further bonds part too", "doubts": ["Some of these results are doubtful; see the notes after them."], "sort": "scission of its O–H bond", "lengths_at_its_top_Å": {"O–H, parting": 1.25}, "bader_charge_of_the_gas's_atoms_at_its_end_e": -3.13, "barrier_eV": {"r²SCAN+rVV10": 0.64, "rev-vdW-DF2": 0.61, "optB88-vdW": 0.66, "spread": "0.05 eV (8%)"}, "top_eV": {"r²SCAN+rVV10": -1.86, "rev-vdW-DF2": -1.55, "optB88-vdW": -1.53, "spread": "0.33 eV (18%)"}, "vibrations": "calculated", "log10_prefactor_per_second_at_250_C": 13.3, "notes_on_the_results": {"doubts": ["Bonds other than its own changed too, and the energies include that.", "Its reaction energy is that of a lower form of the product, to which no way was calculated."]}}, "log10_rate_of_the_fastest_reaction_per_site_per_second": {"r²SCAN+rVV10": [5.4, 5.3, 5.3], "rev-vdW-DF2": [5.4, 5.3, 5.3], "optB88-vdW": [5.4, 5.3, 5.3], "spread": [0.0, 0.0, 0.0]}}, "Si₃N₄": {"cell": "1.16 nm², 105 atoms before the gas, 1×1 k-points and 570 eV", "whole_molecule": {"held_by": "1 hydrogen bond between its H and the face's N and 2 hydrogen bonds between its O and the face's H", "shortest_distances_Å": {"its H to the face's N": 1.73, "its O to the face's H": 2.28}, "its_most_stretched_bond": "O–H, by 6%", "bader_charge_of_the_bound_molecule_e": -0.11, "binding_energy_eV": {"r²SCAN+rVV10": -0.96, "rev-vdW-DF2": -0.85, "optB88-vdW": -0.99, "HSE06-D3(BJ)": -0.92, "ωB97M-V": -0.92, "spread": "0.14 eV (15%)"}, "vibrations": "calculated", "desorption": {"log10_prefactor_per_second_at_250_C": 17.4, "log10_rate_constant_per_second": {"r²SCAN+rVV10": [6.8, 8.8, 10.2], "rev-vdW-DF2": [8.0, 9.8, 11.0], "optB88-vdW": [6.4, 8.6, 10.0], "HSE06-D3(BJ)": [7.2, 9.2, 10.5], "ωB97M-V": [7.2, 9.2, 10.5], "spread": [1.6, 1.2, 1.0]}}}, "fastest_reaction_by_r²SCAN+rVV10_at_250_C": {"equation": "NH₂* + CF₃COOH → O₂CCF₃* + NH₃", "sort": "condensation of its O–H with the face's N–H group", "lengths_at_its_top_Å": {"O–H, parting": 2.55, "H–N, forming": 1.01, "Si–O, forming": 1.73}, "barrier_eV": {"r²SCAN+rVV10": 0.6, "rev-vdW-DF2": 0.57, "optB88-vdW": 0.54, "HSE06-D3(BJ)": 0.64, "ωB97M-V": 0.53, "spread": "0.11 eV (18%)"}, "top_eV": {"r²SCAN+rVV10": -0.36, "rev-vdW-DF2": -0.29, "optB88-vdW": -0.45, "HSE06-D3(BJ)": -0.28, "ωB97M-V": -0.39, "spread": "0.17 eV (47%)"}, "desorption_barrier_of_the_by_product_eV": {"r²SCAN+rVV10": 0.5, "rev-vdW-DF2": 0.47, "optB88-vdW": 0.53, "HSE06-D3(BJ)": 0.51, "ωB97M-V": 0.49, "spread": "0.06 eV (12%)"}, "vibrations": "calculated", "log10_prefactor_per_second_at_250_C": 12.6}, "log10_rate_of_the_fastest_reaction_per_site_per_second": {"r²SCAN+rVV10": [4.7, 2.9, 2.5], "rev-vdW-DF2": [2.7, 2.2, 1.9], "optB88-vdW": [4.7, 3.7, 3.2], "HSE06-D3(BJ)": [3.1, 2.1, 1.8], "ωB97M-V": [4.3, 3.2, 2.7], "spread": [2.0, 1.6, 1.4]}, "other_reactions": [{"equation": "CF₃COOH → C₂O₂F₃* + H*", "notes_on_the_results": {"doubts": ["No barrier was found.", "At 250 °C its product mostly falls back."]}}, {"equation": "CF₃COOH → O₂CCF₃* + H*, opening one of the face's Si–N bonds", "r²SCAN+rVV10": {"top_eV": -0.96}, "notes_on_the_results": {"doubts": ["At 250 °C its product mostly falls back."]}}]}}, "inhibitor_layers": {"W(110)": {"form": "a layer of C₂OF₃ and O from CF₃COOH, held by C–W and O–W bonds (CF₃COOH → C₂OF₃* + O* + ½ H₂)", "doubts": ["Some of these results are doubtful; see the notes after them."], "molecules_in_the_cell": 5, "molecules_per_nm2": 3.4, "height_Å": 3.8, "bonds_to_the_face_of_its_largest_fragment": {"O–W": {"for_each_molecule": 2.0, "mean_Å": 2.1}, "C–W": {"for_each_molecule": 3.0, "mean_Å": 2.27}}, "share_of_the_face_hidden_from_above": 0.82, "widest_opening_from_above_Å": 2.6, "widest_opening_with_one_missing_Å": 2.7, "energy_of_adding_the_first_eV": {"r²SCAN+rVV10": -4.53, "rev-vdW-DF2": -4.06, "optB88-vdW": -4.12, "spread": "0.47 eV (10%)"}, "loss_by_heat": {"equation": "C₂F₃O* → CF₃* + CO*", "doubts": ["An acid's layer on a metal may also decompose by C–O or C–F scission, which wasn't searched, and so may go far sooner than this.", "Some of these results are doubtful; see the notes after them."], "top_eV": {"r²SCAN+rVV10": 1.9, "rev-vdW-DF2": 1.81, "optB88-vdW": 1.82, "spread": "0.09 eV (5%)"}, "reaction_energy_eV": {"r²SCAN+rVV10": 1.11, "rev-vdW-DF2": 1.15, "optB88-vdW": 1.1, "spread": "0.05 eV (5%)"}, "vibrations": "calculated and estimated", "log10_rate_of_crossing_its_top_per_molecule_per_second": {"r²SCAN+rVV10": [-9.1, -4.8, -1.9], "rev-vdW-DF2": [-7.9, -3.9, -1.1], "optB88-vdW": [-8.0, -4.0, -1.2], "spread": [1.2, 0.9, 0.8]}, "notes_on_the_results": {"doubts": ["By r²SCAN+rVV10 at 250 °C its product mostly falls back, so its rate of crossing is an upper limit on its decomposing by this path.", "In C₂F₃O* → CF₃* + CO* nothing was followed to the gas. Its products lie where the path ended, which may be far above their lowest places. So the molecule may decompose nearly as fast as it crosses that top."]}}, "loss_by_H₂": {"equation": "C₂F₃O* + H₂ → C₂HF₃O + H*", "doubts": ["Some of these results are doubtful; see the notes after them."], "top_eV": {"r²SCAN+rVV10": -0.1, "rev-vdW-DF2": 0.04, "optB88-vdW": 0.11, "spread": "0.21 eV (210%)"}, "note": "In r²SCAN+rVV10 its top is crossed far faster than this, and the rate is set by the escape of what leaves.", "reaction_energy_with_the_by_product_adsorbed_eV": {"r²SCAN+rVV10": -0.71, "rev-vdW-DF2": -0.53, "optB88-vdW": -0.48, "spread": "0.23 eV (32%)"}, "reaction_energy_with_the_by_product_in_the_gas_eV": {"r²SCAN+rVV10": 1.81, "rev-vdW-DF2": 1.59, "optB88-vdW": 1.66, "spread": "0.22 eV (12%)"}, "vibrations": "calculated", "log10_rate_per_molecule_per_second": {"r²SCAN+rVV10": [-18.7, -11.5, -6.7], "rev-vdW-DF2": [-13.3, -7.3, -4.3], "optB88-vdW": [-13.0, -7.5, -4.8], "spread": [5.7, 4.2, 2.4]}, "notes_on_the_results": {"doubts": ["The layer is crowded, in that its weakest molecule gains 0.9 eV less than a lone one in r²SCAN+rVV10. Any one molecule's loss can relieve that, so a fast loss may only thin the layer."]}}, "notes_on_the_results": {"doubts": ["A lone molecule's first product reacted further as DFT relaxed it, and the layer is of what it became. In a crowded layer that might not happen."]}}, "Si₃N₄": {"form": "a layer of C₂O₂F₃ from CF₃COOH, held by O–Si bonds, in place of some of the face's NH₂ (CF₃COOH + NH₂* → C₂O₂F₃* + NH₃)", "molecules_in_the_cell": 4, "molecules_per_nm2": 3.4, "height_Å": 3.2, "bonds_to_the_face": {"O–Si": {"for_each_molecule": 1.0, "mean_Å": 1.7}}, "hydrogen_bonds": {"the face's N–H to its O": {"for_each_molecule": 0.8, "mean_Å": 2.25}}, "share_of_the_face_hidden_from_above": 0.69, "widest_opening_from_above_Å": 2.9, "widest_opening_with_one_missing_Å": 5.1, "face's_protons_left_in_the_cell": {"N–H": 7}, "energy_of_adding_the_first_eV": {"r²SCAN+rVV10": -0.97, "rev-vdW-DF2": -0.9, "optB88-vdW": -1.02, "HSE06-D3(BJ)": -0.91, "ωB97M-V": -0.99, "spread": "0.12 eV (12%)"}, "loss_by_heat": {"equation": "C₂F₃O₂* + H* → CHF₃ + CO₂*", "doubts": ["Some of these results are doubtful; see the notes after them."], "top_eV": {"r²SCAN+rVV10": 2.97, "rev-vdW-DF2": 2.76, "optB88-vdW": 2.75, "HSE06-D3(BJ)": 3.11, "ωB97M-V": 3.15, "spread": "0.40 eV (13%)"}, "reaction_energy_with_the_by_product_in_the_gas_eV": {"r²SCAN+rVV10": 0.17, "rev-vdW-DF2": 0.04, "optB88-vdW": 0.15, "HSE06-D3(BJ)": 0.0, "ωB97M-V": 0.18, "spread": "0.18 eV (106%)"}, "vibrations": "calculated", "log10_rate_per_molecule_per_second": {"r²SCAN+rVV10": [-20.6, -14.0, -9.6], "rev-vdW-DF2": [-18.1, -12.0, -7.9], "optB88-vdW": [-18.0, -11.9, -7.8], "HSE06-D3(BJ)": [-22.2, -15.3, -10.7], "ωB97M-V": [-22.7, -15.8, -11.0], "spread": [4.7, 3.9, 3.2]}, "notes_on_the_results": {"doubts": ["The layer is crowded, in that its weakest molecule gains 0.5 eV less than a lone one in r²SCAN+rVV10. Any one molecule's loss can relieve that, so a fast loss may only thin the layer."]}}, "loss_by_H₂": {"equation": "C₂F₃O₂* + H₂ → CF₃COOH + H*", "doubts": ["Some of these results are doubtful; see the notes after them."], "top_eV": {"r²SCAN+rVV10": 1.89, "rev-vdW-DF2": 1.8, "optB88-vdW": 1.85, "HSE06-D3(BJ)": 1.88, "ωB97M-V": 2.1, "spread": "0.30 eV (16%)"}, "reaction_energy_with_the_by_product_in_the_gas_eV": {"r²SCAN+rVV10": 1.17, "rev-vdW-DF2": 0.99, "optB88-vdW": 1.16, "HSE06-D3(BJ)": 0.94, "ωB97M-V": 1.16, "spread": "0.23 eV (20%)"}, "vibrations": "calculated", "log10_rate_per_molecule_per_second": {"r²SCAN+rVV10": [-19.8, -15.3, -12.3], "rev-vdW-DF2": [-18.8, -14.5, -11.7], "optB88-vdW": [-19.3, -15.0, -12.0], "HSE06-D3(BJ)": [-19.6, -15.2, -12.2], "ωB97M-V": [-22.3, -17.4, -14.1], "spread": [3.5, 2.9, 2.4]}, "notes_on_the_results": {"doubts": ["The layer is crowded, in that its weakest molecule gains 0.5 eV less than a lone one in r²SCAN+rVV10. Any one molecule's loss can relieve that, so a fast loss may only thin the layer."]}}}}, "precursor_on_a_full_layer": {"Si₃N₄": {"cell": "1.16 nm², with 121 atoms in the slab and its layer, 1×1 k-points and a cutoff of 570 eV", "whole_molecule": {"held_by": "no bond or hydrogen bond, going by distances", "shortest_distances_Å": {"its C to an inhibitor's F": 2.77}, "height_of_its_Mo_above_the_undisturbed_layer's_highest_heavy_atom_Å": 0.0, "bader_charge_of_the_bound_molecule_e": 0.01, "binding_energy_eV": {"r²SCAN+rVV10": -0.69, "rev-vdW-DF2": -0.4, "optB88-vdW": -0.79, "HSE06-D3(BJ)": -0.48, "ωB97M-V": -0.7, "spread": "0.39 eV (57%)"}, "vibrations": "estimated", "desorption": {"log10_prefactor_per_second_at_250_C": 16.4, "log10_rate_constant_per_second": {"r²SCAN+rVV10": [9.5, 10.8, 11.7], "rev-vdW-DF2": ["at once", "at once", "at once"], "optB88-vdW": [8.4, 9.9, 10.9], "HSE06-D3(BJ)": [12.0, 12.9, "at once"], "ωB97M-V": [9.5, 10.8, 11.7]}}}, "fastest_reaction_by_r²SCAN+rVV10_at_250_C": {"equation": "[C₂F₃O₂]* + Mo(CO)₆ → [C₂F₃O₂]Mo(CO)₅* + CO, where the inhibitor's group is in square brackets", "doubts": ["Its by-product was started where a simple model of dispersion holds it well, so it may bind more strongly elsewhere on the surface."], "sort": "an attack at a lone pair of the inhibitor's O", "lengths_at_its_top_Å": {"Mo–C, parting": 2.85, "Mo–O, forming": 2.7}, "barrier_eV": {"r²SCAN+rVV10": 1.51, "rev-vdW-DF2": 1.38, "optB88-vdW": 1.41, "HSE06-D3(BJ)": 1.41, "ωB97M-V": 1.46, "spread": "0.13 eV (9%)"}, "top_eV": {"r²SCAN+rVV10": 0.81, "rev-vdW-DF2": 0.98, "optB88-vdW": 0.62, "HSE06-D3(BJ)": 0.93, "ωB97M-V": 0.76, "spread": "0.36 eV (44%)"}, "reaction_energy_with_the_by_product_in_the_gas_eV": {"r²SCAN+rVV10": 0.59, "rev-vdW-DF2": 0.76, "optB88-vdW": 0.44, "HSE06-D3(BJ)": 0.71, "ωB97M-V": 0.48, "spread": "0.32 eV (54%)"}, "desorption_barrier_of_the_by_product_eV": {"r²SCAN+rVV10": 0.18, "rev-vdW-DF2": 0.14, "optB88-vdW": 0.23, "HSE06-D3(BJ)": 0.14, "ωB97M-V": 0.18, "spread": "0.09 eV (50%)"}, "vibrations": "calculated and estimated", "log10_prefactor_per_second_at_250_C": 12.6}, "log10_rate_of_the_fastest_reaction_per_site_per_second": {"r²SCAN+rVV10": [-10.4, -8.4, -7.0], "rev-vdW-DF2": [-12.4, -10.0, -8.4], "optB88-vdW": [-8.1, -6.6, -5.5], "HSE06-D3(BJ)": [-11.8, -9.6, -8.0], "ωB97M-V": [-9.8, -7.9, -6.6], "spread": [4.3, 3.4, 2.9]}, "other_reactions": [{"equation": "Mo(CO)₆ → MoC₆O₆(NH₂)*, with what it took from the face in brackets", "r²SCAN+rVV10": {"top_eV": 1.56, "reaction_energy_eV": -0.28}}]}}, "precursor_on_a_layer_with_one_molecule_missing": {"W(110)": {"cell": "1.48 nm², with 112 atoms in the slab and its layer, 2×2 k-points and a cutoff of 570 eV", "not_searched": ["The products of scission of its Mo–CO bond didn't keep their bonds as DFT relaxed them."], "whole_molecule": {"held_by": "bonding of its C to the face's W, bonding of its O to the face's W and bonding of its Mo to the face's W", "shortest_distances_Å": {"its C to the face's W": 2.1}, "height_of_its_Mo_above_the_undisturbed_layer's_highest_heavy_atom_Å": -1.0, "bader_charge_of_the_bound_molecule_e": -1.79, "binding_energy_eV": {"r²SCAN+rVV10": -1.47, "rev-vdW-DF2": -1.03, "optB88-vdW": -0.99, "spread": "0.48 eV (33%)"}, "vibrations": "estimated", "desorption": {"log10_prefactor_per_second_at_250_C": 19.7, "log10_rate_constant_per_second": {"r²SCAN+rVV10": [2.7, 6.0, 8.1], "rev-vdW-DF2": [7.9, 10.2, 11.7], "optB88-vdW": [8.4, 10.6, 12.0], "spread": [5.7, 4.6, 3.9]}}}, "fastest_reaction_by_r²SCAN+rVV10_at_250_C": {"equation": "[O]* + Mo(CO)₆ → [O]Mo(CO)₅* + CO, where the inhibitor's group is in square brackets", "doubts": ["Some of these results are doubtful; see the notes after them."], "sort": "an attack at a lone pair of the inhibitor's O", "reaction_energy_with_the_by_product_in_the_gas_eV": {"r²SCAN+rVV10": -0.42, "rev-vdW-DF2": 0.02, "optB88-vdW": -0.06, "spread": "0.44 eV (105%)"}, "vibrations": "estimated", "notes_on_the_results": {"doubts": ["No barrier was found on the path to its product, so its rate is an upper limit.", "That nothing hinders its way from the gas is the learned potential's finding alone.", "In DFT its products didn't keep the equation's bonds while they lay together on the surface, so only their energy apart is given."]}}, "log10_rate_of_the_fastest_reaction_per_site_per_second": {"r²SCAN+rVV10": [4.1, 4.1, 3.9], "rev-vdW-DF2": [1.2, 1.0, 0.9], "optB88-vdW": [2.1, 1.8, 1.6], "spread": [2.9, 3.1, 3.0]}}, "Si₃N₄": {"cell": "1.16 nm², with 117 atoms in the slab and its layer, 1×1 k-points and a cutoff of 570 eV", "whole_molecule": {"held_by": "no bond or hydrogen bond, going by distances", "shortest_distances_Å": {"its O to the face's Si": 3.27}, "height_of_its_Mo_above_the_undisturbed_layer's_highest_heavy_atom_Å": -0.2, "bader_charge_of_the_bound_molecule_e": 0.0, "binding_energy_eV": {"r²SCAN+rVV10": -0.69, "rev-vdW-DF2": -0.53, "optB88-vdW": -0.84, "HSE06-D3(BJ)": -0.66, "ωB97M-V": -0.72, "spread": "0.31 eV (45%)"}, "vibrations": "estimated", "desorption": {"log10_prefactor_per_second_at_250_C": 16.4, "log10_rate_constant_per_second": {"r²SCAN+rVV10": [9.5, 10.9, 11.7], "rev-vdW-DF2": [11.5, 12.4, 13.1], "optB88-vdW": [7.7, 9.4, 10.5], "HSE06-D3(BJ)": [9.8, 11.1, 12.0], "ωB97M-V": [9.2, 10.6, 11.5], "spread": [3.8, 3.0, 2.6]}}}, "fastest_reaction_by_r²SCAN+rVV10_at_250_C": {"equation": "[C₂F₃O₂]* + Mo(CO)₆ → [C₂F₃O₂]Mo(CO)₅* + CO, where the inhibitor's group is in square brackets", "sort": "an attack at a lone pair of the inhibitor's O", "lengths_at_its_top_Å": {"Mo–C, parting": 3.0, "Mo–O, forming": 2.73}, "barrier_eV": {"r²SCAN+rVV10": 1.47, "rev-vdW-DF2": 1.5, "optB88-vdW": 1.48, "HSE06-D3(BJ)": 1.54, "ωB97M-V": 1.43, "spread": "0.11 eV (7%)"}, "top_eV": {"r²SCAN+rVV10": 0.78, "rev-vdW-DF2": 0.98, "optB88-vdW": 0.64, "HSE06-D3(BJ)": 0.88, "ωB97M-V": 0.71, "spread": "0.34 eV (44%)"}, "reaction_energy_with_the_by_product_in_the_gas_eV": {"r²SCAN+rVV10": 0.55, "rev-vdW-DF2": 0.7, "optB88-vdW": 0.42, "HSE06-D3(BJ)": 0.59, "ωB97M-V": 0.44, "spread": "0.28 eV (51%)"}, "desorption_barrier_of_the_by_product_eV": {"r²SCAN+rVV10": 0.24, "rev-vdW-DF2": 0.19, "optB88-vdW": 0.31, "HSE06-D3(BJ)": 0.21, "ωB97M-V": 0.25, "spread": "0.12 eV (50%)"}, "vibrations": "calculated and estimated", "log10_prefactor_per_second_at_250_C": 12.9}, "log10_rate_of_the_fastest_reaction_per_site_per_second": {"r²SCAN+rVV10": [-9.8, -7.9, -6.5], "rev-vdW-DF2": [-12.1, -9.8, -8.1], "optB88-vdW": [-8.1, -6.5, -5.4], "HSE06-D3(BJ)": [-10.9, -8.8, -7.3], "ωB97M-V": [-9.0, -7.2, -6.0], "spread": [4.0, 3.3, 2.7]}, "other_reactions": [{"equation": "Mo(CO)₆ → Mo(CO)₅* + CO", "r²SCAN+rVV10": {"reaction_energy_with_the_by_product_in_the_gas_eV": 0.23}}, {"equation": "Mo(CO)₆ → MoC₆O₆(NH₂)*, with what it took from the face in brackets", "r²SCAN+rVV10": {"top_eV": 1.42, "reaction_energy_eV": -0.37}}]}}, "comparison": {"about": "These are calculated steps on ideal slabs, and no forecast of whether or where a film grows, even where the methods agree. A rule that we built on such steps called 22 of 50 published cases of selective deposition rightly (44%), where always saying “no selectivity” gets 25. What follows comes from the same states as the rates above. The precursor's uptake is how often an empty site gains it for at least a second. Where the bound molecule stays that long, every collision is assumed to count, less any that a calculated saddle before that state turns back. Otherwise it's the collisions times the chance of its likeliest reaction that leaves its central atom there. It has a range where a product can fall back or carry that atom off, or where the whole molecule, if it ignored its neighbours, would fill most sites but leaves within a second, as the further step that uses that state up takes a second or no time. Where r²SCAN+rVV10 has a by-product leave within that second, its calculated exit is the further step, and gives no range. By our own criterion the inhibitor stays where a lone molecule takes the layer's form within 100 s at 100 Pa, and then can't return to the gas within a second. A form that loses an H to a metal, or an acidic one to a bare metallic nitride's N or a metal's adsorbed O (whose hop to the metal is assumed), stays instead unless it's over 0.2 eV uphill in free energy, with that H adsorbed or gone as H₂ at 0.1 Pa, and always where we lack the H's energy. The layer is then taken to be complete, unless heat removes one of its molecules, or takes one over the top of a scission on a metal (other than a β hydrogen's), within a second, which may only thin it, and the precursor then has no rate. Nor has it where a form that wouldn't last crosses such a top, or loses one of two fragments other than H, sooner than it returns to the gas. Otherwise, where no form stays the surface is taken to be clean, though a few molecules may still break there, and where only another form does, whose layer wasn't calculated, the precursor has no rate. A layer is full by our own cut-off on what a further molecule gains, and a missing molecule's site is as it was before the inhibitor came. Further bonds, cross-links and reactions of a molecule's leftover ligands are left out, and only a few sorts of loss were searched. A form that has given off a by-product is assumed not to return, though on a hydroxylated oxide it might, by taking a neighbouring OH's proton.", "the_inhibitor's_fate": {"W(110)": {"note": "These leave out a possible way of decomposing, which wasn't searched.", "r²SCAN+rVV10": ["stays as fragments", "stays as fragments", "stays as fragments"], "rev-vdW-DF2": ["stays as fragments", "stays as fragments", "stays as fragments"], "optB88-vdW": ["stays as fragments", "stays as fragments", "stays as fragments"]}, "Si₃N₄": {"r²SCAN+rVV10": ["stays", "stays", "stays"], "rev-vdW-DF2": ["stays", "stays", "stays"], "optB88-vdW": ["stays", "stays", "stays"], "HSE06-D3(BJ)": ["stays", "stays", "stays"], "ωB97M-V": ["stays", "stays", "stays"]}}, "log10_of_the_precursor's_uptake_on_W(110)_over_that_on_Si₃N₄": {"without the inhibitor": {"r²SCAN+rVV10": [11.8, 10.3, 9.3], "rev-vdW-DF2": [13.2, 11.5, 10.3], "optB88-vdW": [10.4, 9.2, 8.4], "spread": [2.8, 2.3, 1.9]}}, "at_250_C": {"the inhibitor": "By r²SCAN+rVV10, on W(110) the inhibitor stays as fragments, and on Si₃N₄ it stays. On W(110) the layer is of what a lone molecule went on to become (CF₃COOH → C₂OF₃* + O* + ½ H₂) after scission of its O–H bond, which might not happen in a crowd. On W(110) one more molecule would still lower the free energy, by about 1.7 eV, so a real layer is probably denser, and may block better. On W(110) the layer may decompose far sooner than calculated, by a scission that wasn't searched. On Si₃N₄ one more molecule would still lower the free energy, by about 0.4 eV, so a real layer may be denser, and may block better.", "without the inhibitor": "By r²SCAN+rVV10, on W(110) the precursor binds by 5.5 eV and stays, and is assumed to be taken up at every collision, which is an upper limit, as any barrier on its way in is left out. On W(110) its bound state already has a bond far longer than in the gas, and so is partly reacted. On Si₃N₄ the precursor is taken up by reacting (Mo(CO)₆ → Mo(CO)₅* + CO), at about 10^-6 s⁻¹. Its calculated uptake is at least tenfold faster on W(110) by all 3 methods."}}, "run_times": {"about": "Measured hours of all the calculations that this pair draws on, most of which other records share. A card is a GPU.", "programs": ["dft", "dft", "PET-MAD-S 1.6.0", "simple-dftd3 1.7"], "r²SCAN+rVV10": {"core_hours": 1668.42}, "rev-vdW-DF2": {"core_hours": 200.15}, "optB88-vdW": {"core_hours": 205.58}, "HSE06-D3(BJ)": {"core_hours": 41.98, "card_hours": 0.18}, "ωB97M-V": {"core_hours": 167.98, "card_hours": 0.33}, "searches, and other runs": {"core_hours": 563.49, "card_hours": 0.31}}}